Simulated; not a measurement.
{"formula": "Cs3MoBr7", "space_group": "Cm", "property": "refractive index and optical absorption", "method": {"name": "r²SCAN+U+rVV10 by independent particles, moved to HSE06's gap, without excitons, local fields, phonons or spin–orbit coupling", "program": "dft", "known_error": "We have no test on magnets, and in our tests on 54 other crystals with direct gaps over 1.2 eV, it missed the refractive index measured below the gap by 3% on average."}, "notes": ["In a magnet one shift for all transitions is crude, and those within an ion's own shell, which colour many such crystals, are missing.", "The onsets share the error of HSE06's gap. In our one test on a magnet of a 4d or 5d metal HSE06's gap was about 2 eV wider than the measured one, and in 44 magnetic insulators of 3d metals it missed by 0.7 eV on average.", "Coordinates of k are in the reciprocal axes of the conventional cell.", "The remaining notes are on the crystal's structure and ground state.", "r²SCAN+U+rVV10 can choose the wrong magnetic order, or give one to a crystal that really has none."], "caution": "Some of these results are doubtful; see the notes after them.", "structure": {"cell": {"a": 9.44, "b": 10.432, "c": 9.186, "beta": 109.4}, "sites": [["Cs", "2a", 0, 0, 0], ["Cs", "4b", 0.091, 0.2594, 0.5206], ["Mo", "2a", 0.5007, 0, 0.0415], ["Br", "2a", 0.3813, 0, 0.2644], ["Br", "2a", 0.603, 0, 0.8134], ["Br", "2a", 0.885, 0, 0.5912], ["Br", "4b", 0.189, 0.3298, 0.1833], ["Br", "4b", 0.3152, 0.1721, 0.9006]], "relaxed_in": "r²SCAN+U+rVV10 (U = 2.7 eV on Mo)", "starting_structure": "a calculated one from the Alexandria database"}, "values": {"refractive_index_at_long_wavelengths": 1.98, "electronic_permittivity": 3.93, "refractive_index_at_589_nm": 1.74, "refractive_index_at_589_nm_by_polarisation": {"at 54° from c": 1.67, "at 35° from a": 1.77, "along b": 1.78}, "birefringence_at_long_wavelengths": 0.175, "birefringence_at_589_nm": 0.106, "abbe_number": null, "onset_of_direct_absorption_at_1_per_μm_eV": 1.39, "onset_above_band_gap_eV": 0.21, "onset_of_direct_absorption_at_10_per_μm_eV": 1.47, "direct_absorption_at_589_nm_per_μm": 1.6, "efficiency_of_an_ideal_solar_cell_0.5_μm_thick_by_direct_absorption_percent": 24.1}, "ground_state": {"method": "r²SCAN+U+rVV10", "program": "dft", "energy_above_hull_meV_per_atom": 95, "magnetic_order": "ferromagnetic", "kind_of_order_is_decided_in_this_method": false}, "notes_on_the_results": {"notes": ["Every transition is moved up by 0.56 eV, which makes the least direct gap 1.38 eV, as in HSE06. The band gap in HSE06 is 1.17 eV, and without phonons nothing is absorbed between the two.", "The transition across r²SCAN+U+rVV10's least direct gap, at the zone-boundary point k = (0, 1, 0), is forbidden or nearly so: its Kane energy 2|p|²/m is under 0.01 eV. No transition at that point up to 3.0 eV higher has a mean Kane energy of 1 eV. But absorption is strong just above that gap, so the transition across the least direct gap doesn't describe the edge.", "The polarisations' onsets lie close together: their spread, from where one reaches 1 per μm to where all do, is 0.07 eV.", "Up to 8 eV, the mean ε₂, smoothed by 0.1 eV, has 7 peaks, of which the lowest in energy and the most prominent are 3.0 at 1.6 eV, 0.94 at 2.6 eV, 2.7 at 5.0 eV and 2.8 at 6.2 eV.", "Light of 589 nm lies above the direct gap, so the index there is the real part of a complex one, which we haven't tested and which can change fast with the wavelength. The mean index rises by 0.3441 from 656 to 486 nm, for an Abbe number of 2.2, which doesn't count, since the crystal absorbs at or near those wavelengths.", "Sunlight (AM1.5G) offers 41.4 mA/cm² above the band gap of 1.17 eV, of which a film 500 nm thick on a mirror, with no reflection at its front, absorbs 30.1 by direct transitions. With only the radiative loss of a perfect absorber with that gap, a film's efficiency would be 24.1%.", "The remaining notes are on the crystal's structure and ground state.", "The magnetic order is undecided, since the lowest states are too close to rank with confidence.", "The gap in r²SCAN+U+rVV10 may be too narrow, but a U on Mo or W can also open a gap in a crystal that is really a metal."]}, "run_times": {"this_property": ["HSE06 single point with band energies (11 atoms, 18 k-points, bands at 4 k-points, spin-polarised): 48 s on 16 vCPUs (Intel Xeon).", "r²SCAN+U+rVV10 single point with independent-particle optics (11 atoms, 96 k-points, 123 bands, k·p interpolation between the k-points, spin-polarised): 1.9 min on 16 vCPUs (Intel Xeon).", "r²SCAN+U+rVV10 single point with independent-particle optics (11 atoms, 96 k-points, 1 k-point for the optics, 25 empty bands, spin-polarised): 1.7 min on 16 vCPUs (Intel Xeon).", "Together these used 70 vCPU-minutes."]}}